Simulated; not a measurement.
{"formula": "ScPd3", "space_group": "P6_3/mmc", "property": "relaxed structure and formation energy", "method": {"name": "r²SCAN", "program": "dft", "known_error": "On alloys and other crystals with few anions or none in our tests, it missed measured formation enthalpies by 0.05 eV per atom and volumes by 1.5% on average. Its competing phases and elements may have used any of our builds. Put on one zero, their energies agreed within 0.13 meV per atom in nine of ten, but about one magnetic run in fifty ended in another state."}, "notes": ["A learned potential took the relaxation's first steps, and DFT finished it. No distortion of lower symmetry was looked for, except any that an order of spins or orbitals brings, so the crystal may be unstable against one.", "The hull is built from a list of measured and predicted phases of these elements, in the same method. Most of those were relaxed by a learned potential and then loosely by DFT, which in a few left the potential's cell as it was.", "In our tests the cohesive energies of 22 transition metals missed by 0.4 eV per atom on average, and a compound carries its elements' errors in proportion.", "The states at the Fermi level are averaged over about 0.1 eV.", "The formation energy is relative to hcp Sc (ferromagnetic in r²SCAN, unlike the real metal; the moments lower that metal by about 40 meV per Sc atom) and fcc Pd (ferromagnetic in r²SCAN, unlike the real metal; the moments lower that metal by about 10 meV per Pd atom)."], "values": {"formation_energy_eV_per_atom": -0.847, "energy_above_hull_meV_per_atom": 20, "cohesive_energy_eV_per_atom": 4.93, "band_gap_eV": 0.0, "states_at_fermi_level_per_eV_per_atom": 0.29, "unenhanced_sommerfeld_coefficient_mJ_per_K2_per_mol_of_atoms": 0.69, "density_g_per_cm3": 9.57, "volume_Å3_per_atom": 15.79, "magnetic_order": "none", "dimensions_of_bonding": 3, "is_polar": false, "nearest_neighbours_Å": {"Pd–Pd": 2.79, "Sc–Pd": 2.8}, "neighbours": {"Sc": "12 Pd (6 at 2.80 and 6 at 2.84 Å) [anticuboctahedron]", "Pd": "8 Pd (4 at 2.79, 2 at 2.82 and 2 at 2.85 Å) and 4 Sc (2 at 2.80 and 2 at 2.84 Å) [anticuboctahedron]"}, "shortest_distances_of_other_pairs_Å": {"Sc–Sc": 3.98}, "lowest_mixture_of_other_formulas": [{"formula": "Sc2Pd5", "space_group": "Pnma", "share_of_atoms": 0.7, "formation_energy_eV_per_atom": -0.899, "structure_is_by_analogy": true}, {"formula": "ScPd5", "space_group": "Cmmm", "share_of_atoms": 0.3, "formation_energy_eV_per_atom": -0.607, "structure_is_from": "OQMD"}], "energy_above_that_mixture_meV_per_atom": -36}, "measured": ["Measured on ScPd3 (Pm-3m): volume 15.63 Å³/atom (diffraction).", "Measured on ScPd3 (Pm-3m): volume 15.50 Å³/atom (diffraction)."], "structure": {"cell": {"a": 5.675, "c": 4.53}, "sites": [["Sc", "2c", "1/3", "2/3", 0.25], ["Pd", "6h", 0.8341, 0.6682, 0.25]], "relaxed_in": "r²SCAN", "before_relaxation": {"source": "a calculated one from the Alexandria database", "space_group": "P6_3/mmc", "cell": {"a": 5.725, "c": 4.569}, "sites": [["Sc", "2c", "1/3", "2/3", 0.25], ["Pd", "6h", 0.8339, 0.6678, 0.25]]}}, "notes_on_the_results": {"notes": ["The crystal lies 20 meV per atom above another structure of this formula, a measured one (COD 1523568) in space group Pm-3m. That structure has a formation energy of −0.867 eV per atom and 15.7 Å³ per atom, and is listed with 4 atoms in its primitive cell. On its own mesh of k-points, that structure's gap is zero in r²SCAN.", "No lower state came from starting with parallel spins."]}, "run_times": {"relaxation_and_ground_state": ["The learned potential PET-MAD, first guess at the structure, which DFT may not use (8 atoms): 17 s on 4 vCPUs (AMD EPYC).", "r²SCAN single point, 5 runs (8 atoms): from 5 s (80 k-points, spin-polarised) to 8 s (891 k-points) on 4 vCPUs (AMD EPYC), summing to 31 s.", "r²SCAN relaxation (8 atoms, 392 k-points, 6 steps): 10 s on 4 vCPUs (AMD EPYC).", "r²SCAN single point with band energies (8 atoms, 441 k-points, bands at 166 k-points): 9 s on 4 vCPUs (AMD EPYC).", "Together these used 4.5 vCPU-minutes."]}}